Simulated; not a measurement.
{"formula": "Y2NiCoO6", "space_group": "R-3", "property": "band gap and magnetic moments under pressure", "method": {"name": "r²SCAN+U (U = 2.4 eV on Ni and 2.3 eV on Co), from cells of slightly less and more volume with the shape and atoms relaxed, at 0 K", "program": "dft", "known_error": "In our tests of r²SCAN on nine mostly stiff crystals without moments, the gap's dE/d ln V was on average 1.0 eV from the measured one and its dE/dP 7 meV per GPa, though a soft crystal's error per GPa can be many times that, and those tests say nothing of a magnet's slopes."}, "notes": ["The remaining notes are on the crystal's structure and ground state.", "In our tests on oxides, the gap in r²SCAN with a U missed measured ones by 0.5 eV on average, and was about as often too wide as too narrow.", "r²SCAN+U can choose the wrong magnetic order, or give one to a crystal that really has none."], "caution": "Some of these results are doubtful; see the notes after them.", "structure": {"cell": {"a": 5.409, "c": 12.546}, "sites": [["Y", "6c", 0, 0, 0.2544], ["Ni", "3a", 0, 0, 0], ["Co", "3b", 0, 0, 0.5], ["O", "18f", 0.0165, 0.4194, 0.2505]], "relaxed_in": "r²SCAN+U (U = 2.4 eV on Ni and 2.3 eV on Co)", "starting_structure": "a calculated one from the Alexandria database"}, "values": {"gap_slope_with_pressure_meV_per_GPa": -2.2, "gap_slope_with_log_volume_eV": 0.39, "least_direct_gap_slope_with_log_volume_eV": 0.13, "log_moment_slope_with_log_volume": 0.52, "hydrostatic_bulk_modulus_GPa": 178}, "ground_state": {"method": "r²SCAN+U", "program": "dft", "energy_above_hull_meV_per_atom": 49, "band_gap_eV": 0.93, "magnetic_order": "ferromagnetic"}, "notes_on_the_results": {"notes": ["With 2% less and more volume (steps of 0.02 in ln V), and the shape and atoms relaxed, in the same magnetic order, the pressure changes by +3.79 and −3.34 GPa, which is a bulk modulus of 178 GPa. Each 1% of volume changes a by 0.28% and c by 0.44%.", "The r²SCAN+U gap changes by −5 meV when squeezed and by +11 meV when stretched, so dE/d ln V is 0.39 eV and dE/dP is −2.2 meV per GPa. The two sides differ, so that slope is rough.", "The least direct gap changes by −1 meV when squeezed and by +5 meV when stretched, so its dE/d ln V is 0.13 eV and its dE/dP is −0.8 meV per GPa. The two sides differ, so that slope is rough.", "The integral of the spin density's size, which is 0.35 μB per atom, changes by −1.03% when squeezed and by +1.04% when stretched, so d ln m/d ln V is 0.52. The net moment doesn't change.", "A slope of under 1 eV in the volume is within the method's error, so even its sign is unsure.", "The remaining notes are on the crystal's structure and ground state.", "The crystal's relaxation began in space group P-1 with 10 atoms in the primitive cell, and ended within 0.03 Å of the higher symmetry of space group R-3.", "The crystal lies 49 meV per atom above another structure of this formula, one built by analogy with a form of Sm₂NiCoO₆, in space group P2_1/c."]}, "run_times": {"this_property": ["r²SCAN+U relaxation in a fixed cell, 11 runs (10 atoms, 7×7×7 k-mesh, spin-polarised): from 26 s (2 steps) to 1.8 min (4 steps) on 16 vCPUs (Intel Xeon), summing to 11 min.", "r²SCAN+U single point with band energies, 3 runs (10 atoms, 7×7×7 k-mesh, spin-polarised): from 23 s (bands at 159 k-points) to 30 s (bands at 117 k-points) on 16 vCPUs (Intel Xeon), summing to 77 s.", "Together these used 3.2 vCPU-hours."]}}